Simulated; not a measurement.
{"step": "Mo(PF2)2(PF3)* → Mo(PF2)(PF3)* + PF2*", "face": "Mo(110)", "about": "Part of a network of reactions for the thermal atomic layer deposition of Mo on itself. The slab was cut from the crystal at rev-vdW-DF2's lattice (a = 3.149 Å), and is 6.7 Å thick, with its lowest 50% of atoms held. In rev-vdW-DF2's tests of this slab with Cl, CO and an adatom, a finer k-mesh than the energies' moved an energy of adsorption by up to 0.03 eV (1.5%), a wider cell (where the site was the same) by 0.02 eV (0.8%), and more held layers by 0.02 eV (0.9%), where the percentages are of those energies' mean size. ", "method": "Plane-wave PAW DFT in our DFT code. rev-vdW-DF2 made the structures and vibrations, from starts that learned potentials proposed, and r²SCAN+rVV10, optB88-vdW and RPBE are single points on those structures. optB88-vdW is close kin to rev-vdW-DF2, so their agreement shows little, and RPBE has no dispersion, so it binds large fragments too weakly. A star marks what is adsorbed. Each fragment is alone in its cell on a clean face, where a film that grows is crowded and rough. Energies are electronic, with no zero-point energy unless they say so. The slab is Mo100, with its lowest 50 atoms held, in a cell of 1.75 nm² by 25 Å, with a dipole correction. Its k-mesh is 2×2 shifted for structures and 3×3 for energies, which are extrapolated from a Gaussian smearing of 0.2 eV. Each energy had a search for lower electronic states. rev-vdW-DF2's also tested for a magnet, and the other methods have spin only where it found one. Wavenumbers are with the slab held still, so by the reduced mass the stretch of a bond to one of its atoms is too low, by up to about half where that atom is much the lighter. Reactants and products are each at their lowest found, and apart, from runs that aren't among those timed here. Atoms count as bonded within 1.22 times the sum of their covalent radii plus 0.1 Å, and hollows of different stacking aren't told apart.", "search": "The learned potential PET-MAD began 36 scans and 80 guesses with the bonds half made, and refined the lowest, which it also tried at 24 other places. Another learned potential climbed from 32 copies of the lowest tops. A second search began from a low pose of Mo(PF2)2(PF3)* that DFT had relaxed. DFT tried 3 of the lowest paths, and a lower one may exist. Moves between sites and conformers are taken to be faster than the step. One calculator jumped between all these structures, which is the likely cause of any warning on its trajectory's energy.", "known_errors": ["Against 15 barriers of small molecules on Ru, Rh, Ir and NiAl, derived from measurements (three are those of functionals that match molecular beams, one of them RPBE), the mean absolute error was 0.41 eV (46% of the mean size) in rev-vdW-DF2, 0.50 (55%) in r²SCAN+rVV10, 0.35 (39%) in optB88-vdW and 0.16 (18%) in RPBE. On average rev-vdW-DF2 put the 7 from the gas 0.56 eV (77%) too low, the 5 splittings on the surface 0.29 eV (31%) too low and the 3 recombinations 0.28 eV (22%) too high. In rev-vdW-DF2, 29 differences between them of over 0.2 eV (0.87 on average) were 58% off, and 86% had the right sign. So rev-vdW-DF2 missed our pass mark (0.2 eV and 25%, with differences under 50% off and 85% right in sign). RPBE met it. Trends between faces are barely tested. No measured case had a halogen, a precursor or a large ligand, or was on Mo or a silicide.", "In all 26 whole reactions that were checked against tabulated enthalpies (of metal halides, carbonyls and RuO₄), all four methods put the way from the gaseous precursor to the film too far uphill, by a mean 1.6 to 1.9 eV a molecule (47% to 57% of the mean size). Their spread doesn't show this error, and how it's shared among the steps is unknown.", "A random 162 steps were searched again on PET-MAD alone, about three times as hard and from another seed. In rev-vdW-DF2 its top was over 0.1 eV lower (about 14% of a typical barrier) in 24, and that much higher in 11. Only 10 of the lower ones were converged saddles that lead to the products, and those were at most 0.5 eV lower.", "As a test of the program alone, VASP made r²SCAN+rVV10 single points on the same structures for 1099 steps of smaller fragments without spin. Its barriers differed from our DFT code's by a mean 0.004 eV (0.6% of their mean size), and by at most 0.03."], "outcome": "The top is a saddle that was converged on DFT's forces, with a negative curvature along its mode. DFT relaxations from its two sides gave the structures before and after it. Those could stop at 0.05 eV/Å, so either may be a shelf and no true minimum.", "top_above_the_reactants_eV": {"rev-vdW-DF2": 0.67, "r²SCAN+rVV10": 0.68, "optB88-vdW": 0.62, "RPBE": 0.6, "range": "0.08 eV, 12% of their mean size (0.06 eV without RPBE)"}, "reaction_energy_eV": {"rev-vdW-DF2": -0.04, "r²SCAN+rVV10": -0.15, "optB88-vdW": -0.04, "RPBE": -0.21, "range": "0.17 eV, 155% of their mean size (0.11 eV without RPBE)", "signs": "agree"}, "rates": {"about": "By transition-state theory, at kT/h over the highest in free energy of the top and the two sides, with no tunnelling, diffusion or count of equivalent paths. Where two fragments meet, a constant is per site, and is to be multiplied by both coverages. The adsorbate's atoms vibrate harmonically on a rigid slab, with imaginary modes and those under 50 cm⁻¹ raised to that, which understates the entropy of what is loosely bound.", "°C": [200, 300, 400], "forward": {"rev-vdW-DF2_zero_point_change_to_the_top_eV": 0.0, "rev-vdW-DF2_prefactor_over_the_top_at_300_°C_per_s": "5.2e+12", "log10_rate_constant_per_s": {"rev-vdW-DF2": [5.6, 6.9, 7.7], "r²SCAN+rVV10": [5.5, 6.7, 7.6], "optB88-vdW": [6.1, 7.3, 8.1], "RPBE": [6.4, 7.5, 8.3], "range": [0.9, 0.8, 0.7], "range_without_RPBE": [0.6, 0.6, 0.5]}}, "backward": {"rev-vdW-DF2_zero_point_change_to_the_top_eV": -0.01, "rev-vdW-DF2_prefactor_over_the_top_at_300_°C_per_s": "2.8e+12", "log10_rate_constant_per_s": {"rev-vdW-DF2": [5.0, 6.3, 7.2], "r²SCAN+rVV10": [3.6, 5.2, 6.2], "optB88-vdW": [5.4, 6.7, 7.5], "RPBE": [3.9, 5.4, 6.5], "range": [1.8, 1.5, 1.3], "range_without_RPBE": [1.8, 1.5, 1.3]}}}, "in_rev-vdW-DF2": {"apart": {"Mo(PF2)2(PF3)*": "Mo to 4 Mo; P to 1 Mo; P to 4 Mo; P to 3 Mo", "Mo(PF2)(PF3)*": "Mo to 4 Mo; P to 1 Mo; F to 1 Mo; P to 3 Mo", "PF2*": "P to 4 Mo"}, "along_the_path": {"before": {"eV_against_the_top_on_the_structures_mesh": -0.67, "parting_Mo1–P10_Å": 2.48, "bonded": "Mo to 4 Mo; P to 1 Mo; P to 4 Mo; P to 3 Mo"}, "top": {"eV_against_the_top_on_the_structures_mesh": 0.0, "parting_Mo1–P10_Å": 3.87, "bonded": "Mo to 4 Mo; P to 1 Mo; P to 4 Mo; P to 3 Mo"}, "after": {"eV_against_the_top_on_the_structures_mesh": -1.42, "parting_Mo1–P10_Å": 4.82, "bonded": "Mo to 4 Mo; F to 1 Mo (×2); P to 2 Mo; P to 4 Mo; P to 3 Mo"}}, "at_the_top": {"bonds_to_the_slab_Å": {"Mo1–Mo(s)": [2.31, 2.43, 2.94, 3.21], "P3–Mo(s)": [2.31], "P7–Mo(s)": [2.4, 2.41, 2.83, 2.97], "P10–Mo(s)": [2.36, 2.38, 2.88]}, "own_bonds_Å": {"F2–P3": 1.59, "P3–F4": 1.59, "Mo1–F5": 2.31, "P3–F5": 1.71, "Mo1–F6": 2.56, "F6–P7": 1.71, "P7–F8": 1.64, "F9–P10": 1.61, "P10–F11": 1.69}, "bader_charge_e": -1.46, "bader_charges_e": {"Mo1": 0.45, "F2": -0.81, "P3": 1.91, "F4": -0.8, "F5": -0.78, "F6": -0.79, "P7": 0.82, "F8": -0.8, "F9": -0.8, "P10": 0.94, "F11": -0.8}, "work_function_eV": {"clean": 4.84, "with_it": 5.26}, "d_band_centre_of_the_bonded_atoms_when_clean_eV": -0.2, "largest_move_of_a_slab_atom_Å": 0.17, "wavenumbers_cm-1": "44i 22 42 50 58 91 100 109 112 118 123 159 160 174 194 200 216 220 233 276 302 315 345 373 377 467 516 547 591 693 767 777 792", "structure_Å": "Mo1 0.00 0.00 1.85; F2 3.88 0.10 3.19; P3 2.89 1.10 2.44; F4 3.21 2.36 3.35; F5 1.58 0.62 3.43; F6 -1.33 1.76 3.14; P7 -2.14 2.58 1.88; F8 -3.09 3.32 2.99; F9 -3.50 -1.14 3.39; P10 -3.43 -1.79 1.92; F11 -3.48 -3.37 2.51; Mo(s) -1.95 -1.36 0.13; Mo(s) 0.70 -1.45 0.03; Mo(s) -0.25 1.31 -0.03; Mo(s) 2.46 1.18 0.17; Mo(s) -3.92 3.78 0.04; Mo(s) -2.97 1.19 0.10; Mo(s) -1.18 3.83 0.07; Mo(s) -3.85 -3.92 0.03; Mo(s) -4.86 -1.34 0.07"}}, "notes": ["Whatever has over nine atoms other than H is in a wider cell than the rest. Each energy is taken against its own cell's clean slab.", "Past the top further bonds part, to give MoF(PF3)* + PF2* + PF*, so the path doesn't end at the equation's products, and any backward rate follows only from detailed balance."], "doubts": ["Some of these results are doubtful; see the notes after them."], "notes_on_the_results": {"doubts": ["Mo(PF2)2(PF3)* has a ligand that touches its Mo only by another atom than the usual P, which is 3.47 Å away."]}, "run_times": ["a search for a fragment's poses with the learned potential PET-MAD (111 atoms): 1,644 s on 16 vCPUs (AMD EPYC).", "a search for a step's saddles with the learned potential PET-MAD, 2 runs (111 atoms): 1,874 to 6,431 s each on 16 vCPUs (AMD EPYC).", "rev-vdW-DF2 search for a saddle and its ends in our DFT code, with the learned potential PET-MAD choosing the steps, 3 runs (111 atoms): 1,730 to 3,485 s each on 16 vCPUs (AMD EPYC, Intel Xeon).", "rev-vdW-DF2 relaxation of a slab in our DFT code (100 atoms): 112 s on 16 vCPUs (AMD EPYC).", "rev-vdW-DF2 single point on a slab in our DFT code, with a search for lower electronic states, 3 runs (100 to 111 atoms): 64 to 670 s each on 16 vCPUs (AMD EPYC).", "r²SCAN+rVV10 single point on a slab in our DFT code, with a search for lower electronic states, 2 runs (100 to 111 atoms): 253 to 1,135 s each on 16 vCPUs (AMD EPYC, Intel Xeon).", "optB88-vdW single point on a slab in our DFT code, with a search for lower electronic states, 2 runs (100 to 111 atoms): 78 to 141 s each on 16 vCPUs (AMD EPYC).", "RPBE single point on a slab in our DFT code, with a search for lower electronic states, 2 runs (100 to 111 atoms): 63 to 175 s each on 16 vCPUs (AMD EPYC, Intel Xeon).", "searches for saddles and their ends with a learned potential, and not DFT (111 atoms): 39 s on one shared H100.", "rev-vdW-DF2 force constants of an adsorbate by finite differences in our DFT code, 2 runs (111 atoms): 1,139 to 1,715 s each on 16 vCPUs (AMD EPYC, Intel Xeon)."]}